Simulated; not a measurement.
{"formula": "LaAcPa2O8", "space_group": "I-4m2", "property": "band gap", "method": {"name": "HSE06, without phonons or spin–orbit coupling, but for the values that name the coupling", "program": "dft", "known_error": "In our three tests on gaps that end in an empty f level, HSE06 without spin–orbit coupling lay 0 to 1.1 eV above the measured optical gap."}, "notes": ["HSE06's band edges were sought on its k-mesh, at points where the ground state's bands lie at or near their edges, and where its own levels pointed to a narrower gap. So a place that symmetry doesn't fix is usually taken from those bands, and is only rough.", "The change that spin–orbit coupling makes to the gap is from HSE06 made self-consistent with it.", "Coordinates of k are in the reciprocal axes of the conventional cell.", "The remaining notes are on the crystal's structure and ground state.", "Few compounds of Pa have been made, so a missing competing phase is likelier than usual."], "values": {"band_gap_eV": 4.28, "gap_type": "indirect", "valence_top_at": "near k = (0.5, 0, 0)", "conduction_bottom_at": "zone-boundary point k = (0.5, 0, 0.5)", "least_direct_gap_eV": 4.33, "least_direct_gap_at": "zone-boundary point k = (0.5, 0, 0.5)", "band_gap_with_spin_orbit_eV": 4.17, "least_direct_gap_with_spin_orbit_eV": 4.21}, "structure": {"cell": {"a": 5.622, "c": 10.935}, "sites": [["La", "2a", 0, 0, 0], ["Ac", "2c", 0, 0.5, 0.25], ["Pa", "2b", 0, 0, 0.5], ["Pa", "2d", 0, 0.5, 0.75], ["O", "16j", 0.2221, 0.2531, 0.6236]], "relaxed_in": "r²SCAN", "starting_structure": "a calculated one from the Alexandria database"}, "ground_state": {"method": "r²SCAN", "program": "dft", "energy_above_hull_meV_per_atom": 50, "band_gap_eV": 3.05, "band_gap_with_spin_orbit_eV": 2.93, "magnetic_order": "none"}, "notes_on_the_results": {"notes": ["At their nearest, the two edges' k-points lie 0.29 Å⁻¹ apart."]}, "run_times": {"this_property": ["HSE06 single point with band energies, 2 runs (12 atoms, bands at 3 k-points): 46 s (3×3×3 k-mesh) and 92 s (32 k-points) on 16 vCPUs (Intel Xeon).", "HSE06+SOC single point with band energies (12 atoms, 3×3×3 k-mesh, bands at 3 k-points): 5.2 min on 32 vCPUs (Intel Xeon).", "Together these used 3.4 vCPU-hours."]}}